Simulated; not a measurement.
{"formula": "LaPt2B", "space_group": "P6_222", "property": "orbital make-up of the electronic states", "method": {"name": "r²SCAN, with Löwdin's projections of the states", "program": "our DFT code", "known_error": "In our tests on 61 crystals, our DFT code and VASP agreed within 0.05 eV on a centre and 1 point on a share nine times in ten, but another choice of orbitals often changes a share by 10 to 60% of itself, and typically moves a centre by 0.1 eV, or by 0.3 for an early metal's d and 0.7 for a metal's p."}, "notes": ["Our DFT code projects the states on free atoms' orbitals, made orthogonal by Löwdin's method, and our own script averages over energy, so counts and shares are approximate.", "A shell's centre is the mean energy of the middle 80% of its filled states, over all its element's atoms, and its marks are the means around their 10% and 90% points. Its count includes its share of the bonds, so a formally empty shell has one too.", "Energies are from the Fermi level, and states are counted down to −12 eV, or −17 for La 5d and B 2p. A shell may have gaps between its marks, so its centre is a mean and needn't be a level. Weight in a distant band can pull a mark far out, and the centre too.", "Densities of states are of both spins, and are converged to about 5%, except beside narrow peaks and in dips. Those at the Fermi level are averaged over about 0.1 eV, so beside a steep edge they take in its tail.", "The rest of the states lies in shells that aren't named, such as most elements' outer s, or in no orbital, as between the atoms. Most metals' empty p shells aren't projected on, so their neighbours' counts and shares take in part of that weight.", "The d shell of La is wide enough to take in part of the neighbours' states, so its weight in the filled states and at the Fermi level can be too high.", "The f shell of La is empty in the free atom, so its count is mixed in from other states, and its weight in the filled states and at the Fermi level depends much on the projection.", "These states are calculated without spin–orbit coupling, which would split Pt 5d."], "structure": {"cell": {"a": 5.553, "c": 7.978}, "sites": [["La", "3c", 0.5, 0, 0], ["Pt", "6i", 0.1544, 0.3088, 0], ["B", "3d", 0.5, 0, 0.5]], "relaxed_in": "r²SCAN", "starting_structure": "a measured one from the Crystallography Open Database"}, "values": {"filled_shells": {"La 5d": {"electrons_per_atom": 2.0, "centre_eV": -3.44, "lower_mark_eV": -7.1, "upper_mark_eV": -0.7}, "La 4f": {"electrons_per_atom": 0.2, "centre_eV": -2.9, "lower_mark_eV": -5.4, "upper_mark_eV": -0.6}, "Pt 5d": {"electrons_per_atom": 8.8, "centre_eV": -3.86, "lower_mark_eV": -5.9, "upper_mark_eV": -2.3}, "B 2p": {"electrons_per_atom": 2.5, "centre_eV": -4.35, "lower_mark_eV": -6.6, "upper_mark_eV": -0.9}}, "states_at_the_fermi_level_per_eV_per_atom": 0.26, "mean_states_per_eV_per_atom_in_ranges_from_the_fermi_level": {"−1.5 to 0 eV": 0.3, "−0.3 to 0 eV": 0.24, "0 to 0.3 eV": 0.28, "0 to 1.5 eV": 0.48}, "shares_at_the_fermi_level_percent": {"La 5d": 38, "Pt 5d": 23, "B 2p": 19, "La 4f": 3, "the rest": 16}, "states_at_the_fermi_level_per_eV_per_atom_of_its_element": {"La 5d": 0.4, "La 4f": 0.036, "Pt 5d": 0.12, "B 2p": 0.2}}, "ground_state": {"method": "r²SCAN", "program": "our DFT code", "energy_above_hull_meV_per_atom": 0, "magnetic_order": "none"}, "notes_on_the_results": {"notes": ["Within 1.5 eV of the Fermi level the density of states, per eV and atom and averaged over about 0.1 eV, is highest (0.66) at +0.55 eV. Within 1.5 eV of the Fermi level it is lowest (0.24) at −1.30 eV."]}, "run_times": {"this_property": ["Our DFT code, r²SCAN single point with density of states (12 atoms, 320 k-points, 1,764-point k-mesh for the density of states): 47 s on 16 vCPUs (AMD EPYC)."]}}